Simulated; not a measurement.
{"formula": "RuRhPt", "space_group": "I4mm", "property": "relaxed structure and formation energy", "method": {"name": "r²SCAN", "program": "dft", "known_error": "On alloys and other crystals with few anions or none in our tests, it missed measured formation enthalpies by 0.05 eV per atom and volumes by 1.5% on average. Its competing phases and elements may have used one too. Put on one zero, their energies agreed within 0.13 meV per atom in nine of ten, but about one magnetic run in fifty ended in another state."}, "notes": ["A learned potential took the relaxation's first steps, and DFT finished it. No distortion of lower symmetry was looked for, except any that an order of spins or orbitals brings, so the crystal may be unstable against one.", "The values with spin–orbit coupling rest on a further run, with no atom moved. All the others leave it out.", "The hull is built from a list of measured and predicted phases of these elements, in the same method. Most of those were relaxed by a learned potential and then loosely by DFT, which in a few left the potential's cell as it was.", "In our tests the cohesive energies of 22 transition metals missed by 0.4 eV per atom on average, and a compound carries its elements' errors in proportion.", "The states at the Fermi level are averaged over about 0.1 eV.", "The formation energy is relative to hcp Ru, fcc Rh and fcc Pt.", "Our list of phases has no other structure of this formula, so none was compared."], "structure": {"cell": {"a": 2.704, "c": 11.62}, "sites": [["Ru", "2a", 0, 0, 0], ["Rh", "2a", 0, 0, 0.3467], ["Pt", "2a", 0, 0, 0.6689]], "relaxed_in": "r²SCAN", "before_relaxation": {"source": "a calculated one from the Alexandria database", "space_group": "I4mm", "cell": {"a": 2.72, "c": 11.801}, "sites": [["Ru", "2a", 0, 0, 0], ["Rh", "2a", 0, 0, 0.3453], ["Pt", "2a", 0, 0, 0.6689]]}}, "values": {"formation_energy_eV_per_atom": -0.031, "energy_above_hull_meV_per_atom": 8, "cohesive_energy_eV_per_atom": 5.84, "band_gap_eV": 0.0, "states_at_fermi_level_per_eV_per_atom": 0.86, "unenhanced_sommerfeld_coefficient_mJ_per_K2_per_mol_of_atoms": 2.02, "density_g_per_cm3": 15.6, "volume_Å3_per_atom": 14.16, "magnetic_order": "none", "formation_energy_with_spin_orbit_eV_per_atom": -0.029, "band_gap_with_spin_orbit_eV": 0.0, "states_at_fermi_level_with_spin_orbit_per_eV_per_atom": 0.88, "dimensions_of_bonding": 3, "is_polar": true, "nearest_neighbours_Å": {"Ru–Rh": 2.61, "Pt–Pt": 2.7}, "neighbours": {"Ru": "4 Rh at 2.61 Å, 4 Ru at 2.70 Å and 4 Pt at 2.74 Å [cuboctahedron]", "Rh": "4 Ru at 2.61 Å, 4 Rh at 2.70 Å and 4 Pt at 2.82 Å [cuboctahedron]", "Pt": "4 Pt at 2.70 Å, 4 Ru at 2.74 Å and 4 Rh at 2.82 Å [cuboctahedron]"}, "lowest_mixture_of_other_formulas": [{"formula": "Ru3Rh5Pt4", "space_group": "Pmm2", "share_of_atoms": 0.8, "formation_energy_eV_per_atom": -0.043, "structure_is_from": "our own calculations"}, {"formula": "RuPt", "space_group": "P4/nmm", "share_of_atoms": 0.133, "formation_energy_eV_per_atom": -0.037, "structure_is_from": "Alexandria"}, {"formula": "Ru", "share_of_atoms": 0.067}], "energy_above_that_mixture_meV_per_atom": 8}, "notes_on_the_results": {"notes": ["No lower state came from starting with parallel or opposed spins."]}, "run_times": {"relaxation_and_ground_state": ["The learned potential PET-MAD, first guess at the structure, which DFT may not use (3 atoms): 10 s on 4 vCPUs (Intel Xeon).", "r²SCAN single point, 13 runs: from 9 s (3 atoms, 243 k-points, spin-polarised) to 51 s (6 atoms, 400 k-points, spin-polarised, light settings) on 4 vCPUs (AMD EPYC), summing to 3.7 min.", "r²SCAN relaxation (3 atoms, 1,125 k-points, 6 steps): 24 s on 4 vCPUs (AMD EPYC).", "r²SCAN relaxation (3 atoms, 4,608 k-points, 6 steps): 16 s on 16 vCPUs (AMD EPYC).", "r²SCAN single point with band energies (3 atoms, 1,125 k-points, bands at 387 k-points): 17 s on 4 vCPUs (AMD EPYC).", "r²SCAN single point with density of states (3 atoms, 3,087 k-points): 25 s on 4 vCPUs (AMD EPYC).", "r²SCAN+SOC single point with density of states (3 atoms, 3,087 k-points): 20 s on 16 vCPUs (AMD EPYC).", "Together these used 29 vCPU-minutes."]}}